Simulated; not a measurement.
{"formula": "Sc7BCl12", "space_group": "R3", "property": "surface energy and band edges", "of": {"face": "(2 1 -3 1)", "terminations": ["Cl, with Cl at 0.22 Å and Cl at 0.54 Å beneath it as cut", "Cl, with ScCl at 0.31 Å beneath it as cut"]}, "method": {"name": "r²SCAN on a slab", "program": "dft", "known_error": "Magnets with a gap are untested, and on ten faces of other crystals ionisation energies were on average 0.8 eV too low in r²SCAN and 0.4 eV off in HSE06, and up to 1.7 and 1.1 too low."}, "notes": ["The moments are sizes, for each element's outermost atoms, however deep those lie. Each is within a sphere whose radius is about 0.4 of its atom's shortest bond, so a change in that bond at the face changes the value by that alone.", "The cut breaks 7.0 Sc–Cl (2.57 to 2.77 Å), 1.8 Sc–Sc (3.28 Å) and 0.9 Sc–B (2.32 Å) bonds per nm², for the two new faces together.", "The slab's two sides differ, so its energy and stress are their means, and any pair of numbers is in the order of the terminations.", "The slab's atoms weren't shaken in DFT, so any distortion that orders the orbitals at the face may have been missed. In our tests with a U on six faces whose ions have a choice of orbitals, shaking lowered two surface energies, by 12 and 23%.", "The slab is bare and stoichiometric. A learned potential (PET-OMat) chose its cut and starting positions, from which r²SCAN relaxed it, with its middle held. A reconstruction may have been missed.", "The remaining notes are on the crystal's structure and ground state.", "r²SCAN can choose the wrong magnetic order, or give one to a crystal that really has none."], "caution": "Some of these results are doubtful; see the notes after them.", "values": {"mean_surface_energy_J_per_m2": 0.43, "ionisation_energy_eV": [3.93, 3.13], "electron_affinity_eV": [3.62, 2.83], "mean_tensile_surface_stress_averaged_over_directions_N_per_m": 0.4, "outer_atoms_move_out_from_slab_middle_A": [{"Cl": 0.05}, {"Cl": 0.25}], "moment_within_spheres_of_topmost_atoms_μB": [{"Sc": 0.18}, {"Sc": 0.16}], "their_moment_within_spheres_in_the_crystal_μB": [{"Sc": 0.19}, {"Sc": 0.19}]}, "structure": {"cell": {"a": 13.091, "c": 8.915}, "sites": [["Sc", "3a", 0, 0, 0], ["Sc", "9b", 0.0445, 0.164, 0.3705], ["Sc", "9b", 0.1608, 0.1173, 0.6695], ["B", "3a", 0, 0, 0.5155], ["Cl", "9b", 0.0243, 0.5869, 0.1785], ["Cl", "9b", 0.0512, 0.1839, 0.8521], ["Cl", "9b", 0.1063, 0.3575, 0.1896], ["Cl", "9b", 0.1734, 0.1251, 0.1809]], "relaxed_in": "r²SCAN", "starting_structure": "a measured one from the Crystallography Open Database", "slab": {"atoms": 200, "thickness_A": 19.3, "surface_cell": {"a": 14.09, "b": 16.24, "gamma": 86.6}}}, "ground_state": {"method": "r²SCAN", "program": "dft", "energy_above_hull_meV_per_atom": 0, "magnetic_order": "antiferromagnetic"}, "notes_on_the_results": {"notes": ["Those differ slightly, which adds to the error of any difference between the runs, and can by itself fail a check.", "The slab was started in the crystal's magnetic order, and no other was tried, but the spins of some Sc atoms near a face turned over.", "A calculation of the band edges in HSE06 failed.", "Another cut of this face, which the learned potential puts about as low or lower, wasn't calculated to the end or failed a check.", "The remaining notes are on the crystal's structure and ground state.", "The crystal's relaxation began in space group R-3 with 20 atoms in the primitive cell, and didn't keep that symmetry.", "Without a U, the gap in r²SCAN of a compound with moments on an open d shell can be several times too narrow."]}, "run_times": {"this_property": ["The learned potential PET-OMat, first guess at the structure, which DFT may not use (40 atoms): 17 s on 4 vCPUs (AMD EPYC).", "The learned potential PET-OMat, screening and relaxations of candidate slabs, 6 runs: from 13 s (at most 96 atoms) to 4.5 min (at most 200 atoms, 9 faces) on 16 vCPUs, summing to 11 min.", "r²SCAN single point, 10 runs (spin-polarised): from 1.8 min (120 atoms, 4 k-points, cell with vacuum) to 16 min (40 atoms, 272 k-points) on 16 vCPUs, summing to 44 min.", "r²SCAN single point, 2 runs (spin-polarised): 4 s (40 atoms, 36 k-points) and 6 s (80 atoms, 6 k-points, cell with vacuum) on one H100 GPU.", "r²SCAN single point, 4 runs (200 atoms, spin-polarised, cell with vacuum): from 6.0 min (6 k-points) to 39 min (16 k-points) on 32 vCPUs (Intel Xeon), summing to 91 min.", "r²SCAN single point (40 atoms, 54 k-points, spin-polarised): 4.9 min on 4 vCPUs (Intel Xeon Platinum 8488C).", "r²SCAN relaxation in a fixed cell, 4 runs (spin-polarised, cell with vacuum): from 2.9 min (80 atoms, 6 k-points, 4 steps) to 10 min (120 atoms, 6 k-points, 4 steps) on 16 vCPUs (Intel Xeon), summing to 25 min.", "r²SCAN relaxation in a fixed cell, 3 runs (200 atoms, spin-polarised, cell with vacuum, 5 steps): from 11 min (4 k-points) to 24 min (9 k-points) on 32 vCPUs (Intel Xeon), summing to 47 min.", "r²SCAN single point with band energies, 2 runs (spin-polarised): 30 s (40 atoms, 3×3×3 k-mesh, bands at 1 k-point) and 11 min (120 atoms, 6 k-points, bands at 14 k-points, cell with vacuum) on 16 vCPUs (Intel Xeon).", "r²SCAN single point with band energies, 2 runs (200 atoms, bands at 14 k-points, spin-polarised, cell with vacuum): 29 min (6 k-points) and 31 min (16 k-points) on 32 vCPUs (Intel Xeon).", "HSE06 single point (40 atoms, 2×2×2 k-mesh, spin-polarised): 45 s on 32 vCPUs (AMD EPYC).", "HSE06 single point, 2 runs (spin-polarised, cell with vacuum): 28 min (80 atoms, 4 k-points) and 32 min (120 atoms, 2 k-points) on 16 vCPUs (Intel Xeon).", "r²SCAN single point (200 atoms, 4 k-points, spin-polarised, cell with vacuum): 61 min on 32 vCPUs (Intel Xeon).", "HSE06 single point, out of memory (120 atoms, 4 k-points, spin-polarised, cell with vacuum): 39 s on 16 vCPUs (Intel Xeon).", "Together these used 179 vCPU-hours and 10 s of an H100.", "These runs were for 4 cuts of its faces together."]}}